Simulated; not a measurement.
{"formula": "ZnSnSb2", "space_group": "I-42d", "property": "point defect", "of": {"defect": "Nb on Sn's site"}, "method": {"name": "DD-RSH-CAM supercell at one k-point, with the atoms held where r²SCAN+rVV10 left them after a search in PBEsol, and corrected for its size", "program": "Our DFT code for the hybrid's energies, with VASP 6.6.1 for the search and the defect's orbitals, our DFT code for the band gap and the permittivities, and pydefect 0.10.1 for the correction", "known_error": "Seventeen donors' levels were 0.19 eV from measured ones on average, but the six deeper than 0.1 eV were 0.4 off and the worst 1.7. Those checks against measurement, and any on this hybrid's levels in the notes, took its energies from VASP, and weren't repeated with our DFT code's, which are used here."}, "notes": ["Those differ slightly, which adds to the error of any difference between the runs, and can by itself fail a check.", "Where Nb has a partly filled d or f shell, its levels are less sure, since its structures and spins are r²SCAN's, and a hybrid too can misplace such a shell.", "Each charge's spin was chosen in PBEsol, at a k-point that splits degenerate levels, so a higher one may be the true one. Only the nearest neighbours are listed, so longer bonds may be left out.", "The remaining notes are on the crystal's structure and ground state.", "With spin–orbit coupling a gap in r²SCAN+rVV10 is usually too narrow, so it needn't be nearer the real one than the gap without."], "caution": "Some of these results are doubtful; see the notes after them.", "structure": {"cell": {"a": 6.277, "c": 12.607}, "sites": [["Zn", "4a", 0, 0, 0], ["Sn", "4b", 0, 0, 0.5], ["Sb", "8d", 0.2234, 0.25, 0.125]], "relaxed_in": "r²SCAN+rVV10", "starting_structure": "a calculated one from the Materials Project"}, "values": {"host_band_gap_eV": 0.65, "stable_charges": [0, -1], "transition_levels": [{"charges": "0/-1", "above_valence_band_eV": 0.19, "below_conduction_band_eV": 0.46}]}, "ground_state": {"method": "r²SCAN+rVV10", "program": "our DFT code", "energy_above_hull_meV_per_atom": 0, "magnetic_order": "none"}, "notes_on_the_results": {"notes": ["Charges from +1 to −3 were calculated, in a supercell of 48 atoms whose images lie 11.8 Å apart. There, at one mean-value k-point, away from Γ, VASP relaxed 17 defect structures with PBEsol, and then, with r²SCAN+rVV10, the best at each charge that the defect held. A relaxation stops, often at its first step in the second functional, once it is predicted to gain under 4 meV more in the first or 8 meV in the second, and that gain is counted. One that runs out of steps may have up to 50 meV left. The size correction (after Kumagai and Oba) uses a static permittivity of 15.2 to 15.4 by axis, from our DFT code's perturbation theory with r²SCAN. That functional gives this crystal a direct gap of only 0.26 eV, so the permittivity is a rough one, from a coarse k-mesh that avoids the points of high symmetry.", "VASP then ran DD-RSH-CAM on three of the defect's structures and on the perfect cell, with the atoms held. Those are the states that were stable in r²SCAN or might become so, and the hybrid hasn't tested any other charge. The valence-band top is the perfect cell's highest level, moved by r²SCAN's step from its k-point to the true top, and the gap of 0.6 eV is DD-RSH-CAM's by our DFT code. Spin–orbit coupling is left out, and may narrow that gap by up to a few tenths of an eV. DD-RSH-CAM's share of exact exchange falls from 100% at short range to 6% at long range, which is the inverse of the crystal's electronic permittivity, and is half way between at 0.4 Å. Our DFT code then ran each of VASP's DD-RSH-CAM supercells again, with its own PAW files, starting from VASP's spins, and sought no other spin. The hybrid's energies and forces, the potentials for its size corrections and the perfect cell's levels are all our DFT code's. VASP's runs give only the shapes and heights of the defect's orbitals, which decide whether a state counts, and the atoms' shares of the spin.", "As the Fermi level rises through the gap, the defect's charge goes from 0 to −1. (0/−1) lies 0.19 eV above the valence-band top and 0.46 eV below the conduction-band bottom. No positive state was found to be stable in the gap (though the crossing (+1/0) lies only 0.31 eV inside the valence band).", "Counting from the valence-band top, the study from r²SCAN+rVV10's energies, in HSE06's gap of 0.6 eV, has (0/−1) at 0.20 eV. That puts (0/−1) 0.37 eV below HSE06's conduction-band bottom.", "At a charge of 0, with one unpaired electron and 78% of the atoms' spin on one Nb, it has 4 Sb at 2.74 Å, where Sn had 4 Sb at 2.82 Å. At a charge of −1, with two unpaired electrons and 84% of the atoms' spin on one Nb, it has 4 Sb at 2.76 Å, where Sn had 4 Sb at 2.82 Å.", "The remaining notes are on the crystal's structure and ground state.", "In r²SCAN+rVV10, a gap as narrow as this crystal's is often half the real one, or less."]}, "run_times": {"this_property": ["Our DFT code, r²SCAN DFPT permittivity and Born charges with their ground state (8 atoms, 147 k-points, 10×10×10 k-mesh for the density and further k-points of its own for the field's response): 1.7 min on 16 vCPUs (AMD EPYC).", "Our DFT code, RPA@r²SCAN dielectric matrix at one q-point with its ground state (8 atoms, 4 k-points, 1,036 empty bands, 150 eV screening cutoff): 26 s on 16 vCPUs (AMD EPYC).", "Our DFT code, DD-RSH-CAM single point (8 atoms, 75 k-points): 55 s on 16 vCPUs (AMD EPYC).", "Our DFT code, DD-RSH-CAM's screened stand-in single point with band energies, 2 runs (8 atoms, 75 k-points, bands at 3 k-points): 88 to 90 s each on 16 vCPUs (AMD EPYC).", "Our DFT code, r²SCAN single point, 2 runs (8 atoms): 7 s (36 k-points) and 10 s (147 k-points) on 4 vCPUs (AMD EPYC).", "Our DFT code, r²SCAN single point with band energies, 5 runs (8 atoms): from 10 s (75 k-points, bands at 4 k-points) to 23 s (5×5×5 k-mesh, bands at 61 k-points) on 4 vCPUs (AMD EPYC), summing to 68 s.", "Our DFT code, HSE06 single point with band energies, 2 runs (8 atoms, 75 k-points, bands at 3 k-points): 73 s to 1.9 min each on 16 vCPUs (AMD EPYC).", "Our DFT code, r²SCAN DFPT permittivity and Born charges with their ground state (8 atoms, 32 k-points): 4.1 min on 4 vCPUs (AMD EPYC).", "Our DFT code, r²SCAN DFPT Γ-point phonons with their ground state (8 atoms, 32 k-points): 21 min on 4 vCPUs (AMD EPYC).", "pydefect, finite-size charge corrections, 23 runs: 2 to 3 s each on 4 vCPUs, summing to 51 s.", "Our DFT code, DD-RSH-CAM single point of a supercell, 4 runs (48 atoms, 1 k-point): from 4.2 min to 11 min (spin-polarised) on 4 vCPUs (Intel Xeon), summing to 30 min.", "Its runs, timed or not, include those on the perfect crystal, and the semilocal search for the defect's structures."]}}